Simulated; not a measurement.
{"formula": "Ti5FeSb2", "space_group": "I4/mcm", "property": "magnetic ground state among collinear orders", "method": {"name": "r²SCAN", "program": "dft", "known_error": "On metals of V to Ni other than oxides and halides in our tests, it told rightly whether a magnet has a net moment or is an antiferromagnet in 82 of 96, made strong magnets' net moments 14% too large on average, and gave moments to 13 of 22 that have no magnetic order. Its competing phases and elements may have used one too. Put on one zero, their energies agreed within 0.13 meV per atom in nine of ten, but about one magnetic run in fifty ended in another state."}, "notes": ["The moments are spins alone, and a site's is that within a sphere whose radius is about 0.4 of its atom's shortest bond.", "A label such as Ti1 counts that element's sites, in the structure's order.", "The values with spin–orbit coupling rest on a further run, with no atom moved and the spins started along c. All the others leave it out.", "The polarisation is averaged over about 0.1 eV.", "Moments that are too large can reverse the polarisation's sign, as they do in iron.", "r²SCAN puts the magnetic metals Cr, Fe and Co too low in energy beside many of their compounds, so one that has been made can seem unstable, most of all where that element is among its competing phases.", "In our tests r²SCAN made most magnetic metals' net moments too large, a few by over half. A weak moment can be several times too large, and even a large one may not be real."], "caution": "Some of these results are doubtful; see the notes after them.", "values": {"magnetic_order": "ferromagnetic", "kind_of_order_is_decided_in_this_method": false, "net_moment_μB_per_formula_unit": 2.46, "magnetisation_T": 0.21, "site_moments_μB": {"Ti1": 0.27, "Ti2": -0.04, "Fe": 2.29}, "spin_polarisation_at_fermi_level_percent": 17, "with_spin_orbit": {"sizes_of_spin_moments_μB": {"Ti": {"from": 0.04, "to": 0.25}, "Fe": 2.29}, "net_spin_moment_μB_per_formula_unit": 2.42}, "without_it_on_the_same_k_points": {"sizes_of_spin_moments_μB": {"Ti": {"from": 0.04, "to": 0.26}, "Fe": 2.29}, "net_spin_moment_μB_per_formula_unit": 2.43}, "list_of_orders": [{"order": "parallel spins", "energy_meV_per_magnetic_atom": 0}, {"order": "spins opposed in none of the Fe–Fe pairs at 2.55 Å and all at 7.38 Å", "energy_meV_per_magnetic_atom": 3.6}, {"order": "spins opposed in none of the Fe–Fe pairs at 2.55 Å and half at 7.38 Å", "energy_meV_per_magnetic_atom": 6.9}, {"order": "spins opposed in half of the Fe–Fe pairs at 2.55 Å and none at 7.38 Å", "energy_meV_per_magnetic_atom": 98}, {"order": "spins opposed in all of the Fe–Fe pairs at 2.55 Å and none at 7.38 Å", "energy_meV_per_magnetic_atom": 190}]}, "structure": {"cell": {"a": 10.438, "c": 5.104}, "sites": [["Ti", "4b", 0, 0.5, 0.25], ["Ti", "16k", 0.0725, 0.2064, 0], ["Fe", "4a", 0, 0, 0.25], ["Sb", "8h", 0.1636, 0.6636, 0]], "relaxed_in": "r²SCAN", "starting_structure": "a calculated one from the Materials Project"}, "ground_state": {"method": "r²SCAN", "program": "dft", "energy_above_hull_meV_per_atom": 31}, "notes_on_the_results": {"notes": ["By their coarse meshes of k-points, the list's energies can be several meV off.", "The magnetic order is undecided, since the lowest states are too close to rank with confidence. One of them has opposed spins and no net moment, and the values are for another.", "This is the lowest state found from 14 collinear starts. The list's distances and energies, per Fe, are from rougher runs with fewer k-points, on the structure relaxed from parallel spins. With the two compared states relaxed and with the full k-points, the best other state lies 1.8 meV per Fe higher. The list leaves out further states, from +107 up."]}}